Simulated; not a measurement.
{"formula": "SrSnO3", "space_group": "R-3c", "property": "dielectric response", "method": {"name": "r²SCAN perturbation theory, at 0 K", "program": "dft", "known_error": "In our tests against measurements, in r²SCAN, electronic permittivities of main-group and closed-shell compounds were typically 4% too high (65 crystals), and static ones from 20 to 40 were 16% off (20, mostly measured at room temperature)."}, "notes": ["The indices and the reflectance, at normal incidence, hold well below the gap and above the vibrations, and the polarisability is by Clausius and Mossotti's relation. A single permittivity is a mean over directions, and the single index and the reflectance follow from the mean electronic permittivity. The principal indices are listed lowest first, and the birefringence is their spread.", "Tensors have x along a and y in the plane of a and b, and a Born tensor is that of the atom at its site's listed position, with a row for each direction of the field.", "The listed frequencies are harmonic, at Γ and transverse, with each degenerate set given once, and a negative one is imaginary. Stability away from Γ wasn't calculated.", "The values leave out spin–orbit coupling.", "The remaining notes are on the crystal's structure and ground state.", "The gap in r²SCAN is typically 20 to 30% too narrow, by our tests."], "caution": "Some of these results are doubtful; see the notes after them.", "structure": {"cell": {"a": 5.75, "c": 13.9}, "sites": [["Sr", "6a", 0, 0, 0.25], ["Sn", "6b", 0, 0, 0], ["O", "18e", 0.4389, 0, 0.25]], "relaxed_in": "r²SCAN", "starting_structure": "a calculated one from the Open Quantum Materials Database"}, "values": {"static_permittivity": 20.6, "electronic_permittivity": 3.96, "ionic_permittivity": 16.6, "refractive_index": 1.99, "principal_refractive_indices": [1.975, 1.999, 1.999], "birefringence": 0.024, "reflectance_below_the_gap": 0.11, "electronic_polarisability_Å3_per_formula_unit": 7.87, "static_permittivity_tensor": [[15.0, 0, 0], [0, 15.0, 0], [0, 0, 31.8]], "electronic_permittivity_tensor": [[4.0, 0, 0], [0, 4.0, 0], [0, 0, 3.9]], "born_charges_e": [{"site": "Sr", "mean": 2.5, "tensor": [[2.56, 0, 0], [0, 2.56, 0], [0, 0, 2.4]]}, {"site": "Sn", "mean": 4.29, "tensor": [[4.32, -0.31, 0], [0.31, 4.32, 0], [0, 0, 4.23]]}, {"site": "O", "mean": -2.26, "tensor": [[-1.9, 0, 0], [0, -2.68, -0.62], [0, -0.67, -2.21]]}], "infrared_active_frequencies_cm-1": [96, 143, 212, 237, 262, 319, 631, 657], "permittivity_that_each_adds": [7.12, 2.68, 0.47, 1.85, 1.1, 2.55, 0.33, 0.51], "other_optical_frequencies_cm-1": [-4, 105, 167, 237, 271, 336, 346, 401, 516, 767], "highest_polar_longitudinal_frequency_cm-1": 745}, "measured": ["Measured on SrSnO3 (perovskite, Pnma): static permittivity 18 (ceramic, 293 K, at 1 MHz)."], "ground_state": {"method": "r²SCAN", "program": "dft", "energy_above_hull_meV_per_atom": 0, "magnetic_order": "none"}, "notes_on_the_results": {"notes": ["Of the 16.6 that the ions add to the mean permittivity, 7.12 comes from the vibration at 96 cm⁻¹ (kinetic energy 60% Sr, 28% O and 12% Sn), 2.68 from that at 143 cm⁻¹ (51% Sr, 31% O and 17% Sn) and 2.55 from that at 319 cm⁻¹ (65% O and 34% Sn).", "The lowest optical vibration's kinetic energy is 85% O and 15% Sr, and the highest one's 100% O.", "The lowest frequency is too near zero to tell whether the crystal would distort, since for such a vibration a real one under 30 cm⁻¹ can't be told from an imaginary one.", "The structure's symmetry forbids piezoelectricity."]}, "run_times": {"this_property": ["r²SCAN DFPT Γ-point phonons, permittivity and Born charges with their ground state (10 atoms, 5×5×5 k-mesh, further k-points of its own for the field's response): 19 s on 16 vCPUs (AMD EPYC)."]}}